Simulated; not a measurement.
{"formula": "Sc2IBr2", "space_group": "C2/m", "property": "Bader charges", "method": {"name": "r²SCAN+rVV10, with Bader's analysis of the density", "program": "our DFT code", "known_error": "In our tests on over 100 crystals, our DFT code's and VASP's mean charges of an element differed by 0.01 e in the median, and by about 0.3 e at most, in perchlorates, where our DFT code's match a calculation with all the electrons."}, "notes": ["Sites are numbered by element in the order of the structure's list, and are given only where an element's atoms differ by 0.05 e or more.", "A Bader charge is not an oxidation state: in a salt it's usually smaller, and in an alloy it also counts how the atoms share the space.", "Our own script averages the atoms' charges, and gives any maximum of the density on a bond between two like atoms of a non-metal or metalloid to those atoms.", "The values leave out spin–orbit coupling."], "caution": "The crystal's structure or ground state is in some doubt; see the notes after the results.", "values": {"mean_charges_e": {"Sc": 1.07, "I": -0.67, "Br": -0.73}, "charges_of_unlike_sites_e": {"Sc1": 1.46, "Sc2": 0.67}, "mean_basin_volumes_Å3": {"Sc": 16.6, "I": 43.2, "Br": 36.6}}, "structure": {"cell": {"a": 17.271, "b": 3.718, "c": 9.982, "beta": 110.74}, "sites": [["Sc", "4i", 0.081, 0, 0.2457], ["Sc", "4i", 0.4225, 0, 0.035], ["I", "4i", 0.0797, 0, 0.7336], ["Br", "4i", 0.1951, 0, 0.1251], ["Br", "4i", 0.353, 0, 0.5566]], "relaxed_in": "r²SCAN+rVV10", "starting_structure": "a calculated one from the Open Quantum Materials Database"}, "ground_state": {"method": "r²SCAN+rVV10", "program": "our DFT code", "energy_above_hull_meV_per_atom": 12, "magnetic_order": "none"}, "notes_on_the_results": {"notes": ["The remaining notes are on the crystal's structure and ground state.", "At its size, the gap in r²SCAN+rVV10 is typically 20 to 40% too narrow, by our tests, and can be under half the real one."]}, "run_times": {"this_property": ["Our DFT code, r²SCAN+rVV10 single point with Bader charges (10 atoms, 144 k-points): 20 s on 16 vCPUs (Intel Xeon)."]}}